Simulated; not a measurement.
{"formula": "NaDyCu2F8", "space_group": "I422", "property": "refractive index and optical absorption", "method": {"name": "r²SCAN by independent particles, moved to HSE06's gap, without excitons, local fields, phonons or spin–orbit coupling", "program": "our DFT code", "known_error": "We have no test on magnets or with 4f electrons held in the core, and in our tests on 54 other crystals with direct gaps over 1.2 eV, it missed the refractive index measured below the gap by 3% on average."}, "notes": ["The onsets share the error of HSE06's gap. In our tests on 44 magnetic insulators of 3d metals, HSE06 missed the measured gap, mostly an edge of absorption, by 0.7 eV on average, and was usually too wide.", "The remaining notes are on the crystal's structure and ground state.", "Dy is calculated as trivalent, with its 4f electrons held in the core, so their moment and levels are left out. Its PAW file is pslibrary's, regenerated with an added f projector that was set by agreement with VASP.", "r²SCAN can choose the wrong magnetic order, or give one to a crystal that really has none."], "caution": "Some of these results are doubtful; see the notes after them.", "values": {"refractive_index_at_long_wavelengths": 1.49, "electronic_permittivity": 2.21, "refractive_index_at_589_nm": 1.49, "refractive_index_at_589_nm_by_polarisation": {"across c": 1.48, "along c": 1.51}, "birefringence_at_long_wavelengths": 0.027, "birefringence_at_589_nm": 0.029, "abbe_number": 84, "onset_of_direct_absorption_at_1_per_μm_eV": 5.67, "onset_above_band_gap_eV": 0.06, "onset_of_direct_absorption_at_10_per_μm_eV": 5.98, "direct_absorption_at_589_nm_per_μm": 0, "efficiency_of_an_ideal_solar_cell_0.5_μm_thick_by_direct_absorption_percent": 0.0}, "structure": {"cell": {"a": 5.354, "c": 10.226}, "sites": [["Na", "2a", 0, 0, 0], ["Dy", "2b", 0, 0, 0.5], ["Cu", "4d", 0, 0.5, 0.25], ["F", "16k", 0.1696, 0.3105, 0.6215]], "relaxed_in": "r²SCAN", "starting_structure": "a calculated one, made by putting other elements into a structure from the Materials Project or the Crystallography Open Database and relaxing it with the learned potential PET-OMat"}, "ground_state": {"method": "r²SCAN", "program": "our DFT code", "energy_above_hull_meV_per_atom": 0, "magnetic_order_without_4f_moments": "antiferromagnetic"}, "notes_on_the_results": {"notes": ["Every transition is moved up by 3.31 eV, which makes the least direct gap 5.67 eV, as in HSE06. The band gap in HSE06 is 5.61 eV, and without phonons nothing is absorbed between the two.", "The transition across r²SCAN's least direct gap is forbidden or nearly so: its Kane energy 2|p|²/m is under 0.01 eV. No transition at that point up to 3.0 eV higher has a mean Kane energy of 1 eV.", "The polarisations' onsets lie close together: their spread, from where one reaches 1 per μm to where all do, is 0.01 eV.", "Up to 13 eV, the mean ε₂, smoothed by 0.1 eV, has 5 peaks, of which the lowest in energy and the most prominent are 0.47 at 6.0 eV, 0.78 at 8.2 eV, 1.3 at 8.8 eV and 1.1 at 9.6 eV.", "The shift exceeds the gap that it corrects, so the strength of the absorption near the edge is uncertain. Where that absorption is strong, the index is uncertain too, even at long wavelengths. In a magnet one shift for all transitions is crude, and those within an ion's own shell, which colour many such crystals, are missing. The 4f electrons of Dy are held in the core, so every transition from or to them is missing, and the real crystal can absorb light below these onsets.", "The remaining notes are on the crystal's structure and ground state.", "Without a U, the gap in r²SCAN of a compound with moments on an open d shell can be several times too narrow."]}, "run_times": {"this_property": ["Our DFT code, HSE06 single point (24 atoms, 32 k-points, spin-polarised): 3.3 min on 16 vCPUs (Intel Xeon).", "Our DFT code, r²SCAN single point with independent-particle optics (24 atoms, 128 k-points, 190 bands, k·p interpolation between the k-points, spin-polarised): 2.0 min on 16 vCPUs (Intel Xeon).", "Our DFT code, r²SCAN single point with independent-particle optics (24 atoms, 128 k-points, 1 k-point for the optics, 44 empty bands, spin-polarised): 70 s on 16 vCPUs (Intel Xeon).", "Together these used 1.7 vCPU-hours."]}}